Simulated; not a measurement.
{"formula": "SrCN2", "space_group": "R-3m", "property": "relaxed structure and ground state", "method": {"name": "PBEsol", "program": "dft", "in_general": "The crystal is relaxed with density functional theory in a plane-wave PAW code, using PBEsol, a GGA functional, with spin. DFT starts from a learned potential's guess (PET-MAD or PET-OMat) where that lies near the starting structure, and from the starting structure too where the guess goes far. A few collinear magnetic orders are tried wherever a moment survives, and the relaxation keeps the starting symmetry unless such an order lowers it. All this is at 0 K, for perfectly ordered crystals, without zero-point energy, spin–orbit coupling, a Hubbard U or long-range dispersion forces."}, "structure": {"cell": {"a": 3.942, "c": 15.033}, "sites": [["Sr", "3a", 0, 0, 0], ["C", "3b", 0, 0, 0.5], ["N", "6c", 0, 0, 0.4178]], "relaxed_in": "PBEsol", "starting_structure": "a measured one from the Crystallography Open Database", "before_relaxation": {"space_group": "R-3m", "cell": {"a": 3.973, "c": 15.028}, "sites": [["Sr", "3a", 0, 0, 0], ["C", "3b", 0, 0, 0.5], ["N", "6c", 0, 0, 0.418]]}}, "values": {"volume_Å3_per_atom": 16.86, "density_g_per_cm3": 3.14, "formation_energy_eV_per_atom": -0.884, "band_gap_eV": 3.18, "least_direct_gap_eV": 4.18, "magnetic_order": "none"}, "measured": ["Measured at an unlisted temperature: a = 3.973 Å and c = 15.028 Å (Liao and Dronskowski, Acta Crystallographica E, 2004; COD 2204347). The relaxed volume is 1.5% smaller. In the measured cell, the relaxed fractional coordinates put every atom within 0.01 Å of its measured place."], "notes_on_the_results": {"notes": ["Relaxed SrCN₂: space group R-3m, 4 atoms in the primitive cell, 16.86 Å³ per atom, 3.14 g/cm³", "Neighbours: Sr has 6 N at 2.61 Å [SrN₆ octahedron, angles 82 to 98°]. C has 2 N at 1.24 Å (180° apart). N has 1 C at 1.24 Å and 3 Sr at 2.61 Å. The shortest Sr–Sr distance is 3.94 Å.", "Formation energy: −0.884 eV per atom, from fcc Sr (space group Fm-3m), graphite (space group P6_3/mmc) and N₂ molecules.", "Magnetism: no moments survive from a start with parallel spins.", "Band gap (PBEsol): 3.18 eV, indirect, from the zone-boundary point k = (0, 0, 1.5) to Γ. The least direct gap is 4.18 eV, at a point near k = (0.02, 0, 0.67). Here k is in the reciprocal axes of the conventional cell."]}, "run_times": {"this_calculation": ["PBEsol single point, 2 runs (4 atoms): 3 s (196 k-points, spin-polarised) and 4 s (675 k-points) on 4 vCPUs (AMD EPYC).", "PBEsol relaxation (4 atoms, 196 k-points, 6 steps): 4 s on 4 vCPUs (AMD EPYC).", "PBEsol single point with band energies, 3 runs (4 atoms, 196 k-points): from 3 s (bands at 13 k-points) to 4 s (bands at 99 k-points) on 4 vCPUs (AMD EPYC), summing to 10 s.", "Together these used 84 vCPU-seconds."]}}